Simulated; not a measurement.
{"formula": "DyH3", "space_group": "P-3c1", "property": "plasma frequency and Fermi velocity", "method": {"name": "r²SCAN", "program": "Our DFT code and BoltzTraP2 26.3.1", "known_error": "In our tests on 28 metals, its plasma frequencies missed the measured ones by 13% in the median and were mostly too high, most of all in the magnets Fe and FeSn, at 1.7 and 2.6 times the measured."}, "notes": ["The remaining notes are on the crystal's structure and ground state.", "Dy is calculated as trivalent, with its 4f electrons held in the core, so their moment and levels are left out. Its PAW file is pslibrary's, regenerated with an added f projector that was set by agreement with VASP."], "caution": "Some of these results are doubtful; see the notes after them.", "structure": {"cell": {"a": 6.312, "c": 6.585}, "sites": [["Dy", "6f", 0.3373, 0, 0.25], ["H", "2a", 0, 0, 0.25], ["H", "4d", "1/3", "2/3", 0.1873], ["H", "12g", 0.0313, 0.3523, 0.9089]], "relaxed_in": "r²SCAN", "starting_structure": "a calculated one from the Materials Project"}, "values": {"plasma_frequency_eV": null, "rms_fermi_velocity_1e5_m_per_s": null, "resistivity_times_mean_free_path_1e-16_ohm_m2": null}, "ground_state": {"method": "r²SCAN", "program": "our DFT code", "energy_above_hull_meV_per_atom": 0, "magnetic_order_without_4f_moments": "none"}, "notes_on_the_results": {"notes": ["BoltzTraP2 interpolated the bands from 14906 irreducible k-points. The sums over the Fermi surface are at 300 K, without spin–orbit coupling. The plasma frequency is Drude's, unscreened. All electrons are taken to have one mean free path λ, which isn't calculated. Correlations that make electrons heavier are left out. The figures below failed a check, so they are only a guide, and aren't given as values.", "The plasma frequency is 0.24 eV in the ab plane and 0.25 along c, with a root mean square of 0.24. The root-mean-square velocity is 2.24 × 10⁵ m/s. On their own k-mesh, these sums have 0.004 states per eV and atom at the Fermi level.", "The resistivity times λ is 2000 × 10⁻¹⁶ Ω m² in all directions. A product of over 999 isn't given as a value, since it is only rough, and the k-mesh's noise can make it far too low.", "With under 0.02 states per eV and atom at the Fermi level the sums are unsure, since the k-meshes may miss or misjudge such small pockets of carriers. The valence and conduction bands overlap by next to nothing, if at all, so the number of carriers depends strongly on the temperature.", "The remaining notes are on the crystal's structure and ground state.", "The ground state's bands, in r²SCAN, touch or overlap only slightly, and that functional can close a real gap."]}, "run_times": {"this_property": ["Our DFT code, r²SCAN single point with band energies, 24 runs (24 atoms, 243 k-points): from 8 s (bands at 55 k-points) to 43 s (bands at 1,863 k-points) on 16 vCPUs (AMD EPYC), summing to 9.7 min.", "BoltzTraP2, band interpolation and Boltzmann transport, 5 runs (24 atoms, 2 bands): from 3 s (55 irreducible k-points) to 26 s (2,083 irreducible k-points) on 4 vCPUs (AMD EPYC), summing to 41 s.", "BoltzTraP2, band interpolation and Boltzmann transport, 2 runs (24 atoms, 2 bands): 2.9 min (6,569 irreducible k-points) and 22 min (14,906 irreducible k-points) on 32 vCPUs (Intel Xeon).", "Together these used 16 vCPU-hours."]}}